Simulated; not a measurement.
{"material": "amorphous In₁₂Se₈₈", "family": "selector and phase-change alloys", "design": {"base": "Se", "second": "In", "second_percent": 12, "third": null, "third_percent": 0, "fourth": null, "fourth_percent": 0}, "nominal_atomic_percent": {"In": 12.0, "Se": 88.0}, "method": "A learned potential (a NEP) made 4 melts of about 100 atoms at 1400 K. The DFT code then cooled them on r²SCAN+rVV10's own forces, from 1200 to 300 K at 14 K/ps under 0.3 GPa, at Γ, with large-core PAW datasets, a cutoff of 300 eV, a smearing of 0.15 eV, steps of 10 fs and a loose convergence of the electrons. It then relaxed the atoms and the volume at 0 K, with its usual datasets. The load was chosen to bring six trial glasses near their measured densities when a learned potential cooled them. So fast a quench leaves more disorder than a real glass has, and the composition may really crystallise or unmix. The DFT code calculated the cells in r²SCAN+rVV10 at Γ, without spin. A cell counts as relaxed if no force is over 0.15 eV/Å. A learned potential proposes how the ions follow a strain or a field, and directions in which it slides are pinned. That can leave one cell's modulus a fifth too high. The moduli are Voigt's averages, an upper bound. Neighbours are counted within 0.4 Å of the sum of their covalent radii but not across four-membered rings, and their means are over the atoms. The mean bond length averages each kind of bond's median. The formation energy is from the elements' crystals, in the same build and at the same cutoff but on their own k-meshes, with no correction. The electrons' responses are plain r²SCAN's. ε∞ and the Born charges are by perturbation theory, on a shifted 2×2×2 mesh. The spectrum is the DFT code's, of independent electrons on a 2×2×2 mesh, with the empty bands raised by HSE06's shift. Tauc's line is fitted where α is 100,000 to 400,000 per cm. The index is at 1550 nm, from that spectrum alone. The index leaves out the defects' absorption, below the Tauc gap or under 0.25 eV in r²SCAN. From that cut up to the foot of the range of Tauc's fit, or to 0.2 eV above the cut if that is higher, ε₂ is capped by a curve of Tauc's form, (1 − cut/E)², which is scaled to meet the spectrum there, so that ε₂ falls to zero with no step. That shape is a choice. The index's standard error holds the cut and the cap still. A nearly gapless cell's index can be a fifth from the others'. The gap between a cell's HSE06 levels is left out where its gap at Γ in r²SCAN+rVV10 is under 0.25 eV, as such a cell may have a lower state with spin. In plain r²SCAN the mean gap of the cells whose HSE06 gaps are given is 1.16 eV at Γ, but 1.10 eV on the spectrum's mesh, so a gap at Γ can overstate a cell's band gap.", "check_against_measurements": "None of these values has been checked against measurements.", "density_g_per_cm3": {"mean": 4.536, "standard_error": 0.04, "cells": 4}, "youngs_modulus_gpa": null, "refractive_index": {"mean": 2.694, "standard_error": 0.03, "cells": 4}, "static_dielectric_constant": {"mean": 10.911, "standard_error": 0.265, "cells": 3}, "tauc_gap_ev": {"mean": 1.446, "standard_error": 0.047, "cells": 4}, "mean_coordination": {"mean": 2.405, "standard_error": 0.032, "cells": 4}, "mean_bond_length_angstrom": {"mean": 2.476, "standard_error": 0.007, "cells": 4}, "formation_energy_ev_per_atom": {"mean": -0.094, "standard_error": 0.003, "cells": 4}, "reuss_lower_bound_on_youngs_modulus_gpa": null, "neighbours": {"In": {"Se": {"number": 4.188, "median_distance_angstrom": 2.636}}, "Se": {"In": {"number": 0.571, "median_distance_angstrom": 2.636}, "Se": {"number": 1.591, "median_distance_angstrom": 2.36}}}, "spectrum": {"note": "Near and below the gap it includes the defect states that so fast a quench leaves. There one cell's transition can dominate, and so coarse a mesh can exaggerate it.", "photon_energy_ev": [0.4, 0.9, 1.4, 1.9, 2.4, 2.9, 3.4, 3.9, 4.4], "epsilon_2": [0.0, 0.773, 0.19, 1.263, 4.417, 6.665, 8.201, 8.234, 7.681]}, "each_cells_hse06_gap_between_levels_at_gamma_ev": [1.741, null, 1.567, 1.78], "hse06_shift_of_the_spectrum_ev": 0.524, "each_cells_refractive_index": [2.613, 2.713, 2.759, 2.688], "notes_on_the_results": {"why_null": "Values of youngs_modulus_gpa and reuss_lower_bound_on_youngs_modulus_gpa that aren't known to be sound are left out.", "remarks": ["Cell 2 gave no response to a field. Its gap in r²SCAN is under 0.25 eV, at Γ or on a 2×2×2 mesh, which is too narrow for a response to a field.", "HSE06's highest filled and lowest empty levels at Γ may be a defect's.", "HSE06's shift is how much further apart it puts the six levels on each side of the gap, on average, than r²SCAN does.", "Tauc's line is fitted to the cells' mean r²SCAN spectrum of independent electrons, raised by HSE06's shift, where α is 100,000 to 400,000 cm⁻¹.", "The cells that have a spectrum have a mean density of 4.536 g/cm³.", "The index depends on the place and the shape of its cut. With a linear ramp from 0.2 eV below the cut to 0.2 eV above it, in place of the cap, it would be 2.696."]}, "run_times": ["melt and quench on a learned NEP in LAMMPS, and an anneal on PET-MAD-S 1.6, of which only 4 hot melts are used here, 6 runs (100 atoms): 1,015 to 1,211 s each on 4 vCPUs (AMD EPYC).", "r²SCAN+rVV10 dynamics in the DFT code, for one of a quench's four stages, 16 runs (100 atoms): 167 to 252 s each on one H100.", "r²SCAN+rVV10 relaxation, 4 runs (100 atoms): 157 to 282 s each on 8 vCPUs (AMD EPYC, Intel Xeon).", "r²SCAN optical spectrum and HSE06 levels in the DFT code, 4 runs (100 atoms): 115 to 415 s each on 16 vCPUs (AMD EPYC, Intel Xeon).", "r²SCAN+rVV10 elastic constants in the DFT code, with the ions' moves proposed by the learned potential PET-MAD-S 1.6, 4 runs (100 atoms): 204 to 325 s each on 16 vCPUs (AMD EPYC, Intel Xeon).", "r²SCAN response to a field in the DFT code, 3 runs (100 atoms): 20 to 25 s each on one H100.", "r²SCAN+rVV10 force constants in the DFT code, along moves proposed by the learned potential PET-MAD-S 1.6, 3 runs (100 atoms): 130 to 229 s each on 16 vCPUs (AMD EPYC, Intel Xeon)."]}